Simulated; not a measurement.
{"formula": "BaAu4", "space_group": "I4/mmm", "property": "Bader charges", "method": {"name": "r²SCAN, with Bader's analysis of the density", "program": "our DFT code", "known_error": "In our tests on over 100 crystals, our DFT code's and VASP's mean charges of an element differed by 0.01 e in the median, and by about 0.3 e at most, in perchlorates, where our DFT code's match a calculation with all the electrons."}, "notes": ["Sites are numbered by element in the order of the structure's list, and are given only where an element's atoms differ by 0.05 e or more.", "A Bader charge is not an oxidation state: in a salt it's usually smaller, and in an alloy it also counts how the atoms share the space.", "Our own script averages the atoms' charges, and gives any maximum of the density on a bond between two like atoms of a non-metal or metalloid to those atoms.", "Electrons between the atoms, as in an electride, count as an atom's unless the density has a maximum there.", "The values leave out spin–orbit coupling."], "values": {"mean_charges_e": {"Ba": 1.44, "Au": -0.36}, "charges_of_unlike_sites_e": {"Au1": -0.32, "Au2": -0.4}, "mean_basin_volumes_Å3": {"Ba": 26.1, "Au": 24.1}}, "structure": {"cell": {"a": 4.65, "c": 11.325}, "sites": [["Ba", "2a", 0, 0, 0], ["Au", "4d", 0, 0.5, 0.25], ["Au", "4e", 0, 0, 0.3836]], "relaxed_in": "r²SCAN", "starting_structure": "a calculated one from the Alexandria database"}, "ground_state": {"method": "r²SCAN", "program": "our DFT code", "energy_above_hull_meV_per_atom": 38, "magnetic_order": "none"}, "run_times": {"this_property": ["Our DFT code, r²SCAN single point with Bader charges (5 atoms, 864 k-points): 21 s on 4 vCPUs (AMD EPYC)."]}}